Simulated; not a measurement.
{"formula": "Ca3Cu2Zn2P4", "space_group": "P-3m1", "property": "spin–orbit splittings at the band edges", "method": {"name": "r²SCAN with spin–orbit coupling", "program": "dft", "known_error": "In our tests on 11 semiconductors with no atom heavier than tellurium, r²SCAN's split-off energies were typically 5% under the measured ones (in Carrier and Wei, arXiv:cond-mat/0403409), while its gaps are usually too narrow, and its spin splittings have had only one test against measurement (Sakano et al., arXiv:1205.3005)."}, "notes": ["The bands, and so the gap, were made self-consistent with spin–orbit coupling, with no atom moved.", "The crystal has an inversion, which with time reversal keeps every level twofold, so no band's spins are split."], "caution": "The crystal's structure or ground state is in some doubt; see the notes after the results.", "values": {"r²SCAN_gap_without_the_coupling_eV": 0.18, "r²SCAN_gap_with_the_coupling_eV": 0.17, "valence_top_at": "Γ", "conduction_bottom_at": "L", "valence_spin_splitting_meV": 0, "valence_spin_splitting_coefficient_α_eV_Å": 0, "conduction_spin_splitting_meV": 0, "conduction_spin_splitting_coefficient_α_eV_Å": 0}, "structure": {"cell": {"a": 4.014, "c": 14.676}, "sites": [["Ca", "1a", 0, 0, 0], ["Ca", "2c", 0, 0, 0.268], ["Cu", "2d", "1/3", "2/3", 0.1352], ["Zn", "2d", "1/3", "2/3", 0.5621], ["P", "2d", "1/3", "2/3", 0.3904], ["P", "2d", "1/3", "2/3", 0.8658]], "relaxed_in": "r²SCAN", "starting_structure": "a measured one from the Crystallography Open Database"}, "ground_state": {"method": "r²SCAN", "program": "dft", "energy_above_hull_meV_per_atom": 0, "magnetic_order": "none"}, "notes_on_the_results": {"notes": ["Without the coupling, neither edge is a threefold level that lies clear of the other bands, so no split-off energy is given.", "The remaining notes are on the crystal's structure and ground state.", "In r²SCAN, a gap as narrow as this crystal's is often half the real one, or less."]}, "run_times": {"this_property": ["r²SCAN+SOC single point with band energies (11 atoms, 98 k-points, with a search for the band edges): 2.6 min on 16 vCPUs (Intel Xeon)."]}}